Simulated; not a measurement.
{"material": "amorphous SiO₂/largely crystalline HfO₂ with an oxide layer of 50% Ce and 50% Li", "family": "dipole layers between amorphous silica and largely crystalline hafnia", "design": {"dopant": "Li", "codopant": "Ce", "share": 50}, "added_cations_1e14_per_cm2": {"Ce": 3.63, "Li": 3.63}, "method": "Learned potentials made this structure. NEP89 quenched the two films, and PET-MAD relaxed them, and then, with every mass set to 25 u, melted the middle of the stack at 5000 K, held it at 3200 K for 4.5 ps, cooled it to 1400 K in 9 ps and then to 100 K, and relaxed it. r²SCAN at 500 eV (PAW, Γ point, dipole correction) then relaxed it for up to 12 steps, towards 0.12 eV/Å. Atoms tagged 0 stayed where the potentials put them, and those tagged 2 moved as one body. The undoped stacks' and crystalline oxides' values were calculated beforehand in the DFT code, with the same PAW files. A threshold shift is the vacuum step of a blank, which is the same stack with a layer of HfO₂, less this stack's.", "check_against_measurements": "This method missed its check: for six elements, differences between mean shifts were 0.32 V off, where 0.25 was allowed and predicting no change gives 0.44. That supports a large change's direction, and not its size. The other quantities are unchecked. No measured shift was compared for Ce. No measured shift was compared for Li.", "limits": "There is no silicon channel, gate metal or fixed charge, and the layer was put at the interface by hand. The potentials have no explicit long-range electrostatics. PET-MAD's energies favour large dipoles more than r²SCAN's do, so it probably exaggerates differences between layers. The slab's free faces can set its gap. The melt's height is fixed by an assumed volume for each oxide, which the added thickness mostly repeats.", "note": "This is one small glass. Its step scatters from glass to glass by 0.6 to 1.2 V, depending on the layer, so only the mean of many is a prediction. A state's shares are as the DFT code divides it among the atoms, and another division would give other shares.", "zero_of_the_shifts": "The blank only adds HfO₂ to HfO₂, which should shift nothing, yet its vacuum step lies 0.26 ± 0.05 V from that of the stack with no layer, for an unknown cause. So the zero of these shifts is unsure by about that much, and those from the blank were mostly more negative than the measured ones.", "threshold_shift_of_all_cells_V": {"mean": -0.729, "standard_error": 0.064, "cells": 121, "mean_from_the_stack_with_no_layer": -0.467}, "left_out_of_the_mean_because": "the gap was under 0.2 eV", "r2SCAN": {"vacuum_step_hafnia_less_silica_eV": 0.344, "slab_gap_eV": 0.118, "highest_filled_state_shares": {"Si": 0.0, "O": 0.94, "Hf": 0.04, "Li": 0.0, "Ce": 0.02}, "lowest_empty_state_shares": {"Si": 0.0, "O": 0.03, "Hf": 0.0, "Li": 0.0, "Ce": 0.96}, "threshold_shift_V": -1.884, "largest_force_left_eV_per_angstrom": 0.729, "dopants": {"Ce": {"effective_coordination_number": 4.48, "oxygen_bond_angstrom": 2.194, "share_of_its_oxygens_on_Si": 0.58, "share_of_its_oxygens_on_Hf": 0.53}, "Li": {"effective_coordination_number": 3.19, "oxygen_bond_angstrom": 1.923, "share_of_its_oxygens_on_Si": 0.55, "share_of_its_oxygens_on_Hf": 0.73}}, "Si_O_Si_bridges": 39, "oxygens_on_one_Si": 18, "O_O_bonds": 0}, "structure_from_the_learned_potentials": {"cell_angstrom": [10.5, 10.5, 29.0], "elements": "Si O Si O O O O Si Si Si O Si Si O O O O O Si O O O Si Si O O Si O O Si Si O Si O O O O O Si O O Si O O O O O Si Si O O O O Si Si O O O O O O Si Si O O O O Si O Si O O O Hf Hf O Hf Hf O Hf Hf O O O O O O O O O Hf Hf Hf O O O O O O O Hf Hf Hf Hf O O O O Hf O O O Hf O O Hf O O O O O Hf O O O O O Hf O O O O Hf O Hf Hf Hf Hf O O O O O Hf Li O O Ce O Li O O O O O Ce O Ce Li O Ce Li", "tags": "111110010000110110011101010101100001001110000101001011000001110010111011222111211211211111222111121211121212111112122212112122121112111112111221111111111111111111", "positions_angstrom": [[8.336, 4.856, 10.789], [9.93, 0.05, 12.846], [2.474, 8.626, 13.873], [10.171, 9.856, 15.418], [7.779, 3.948, 9.529], [4.228, 0.771, 6.14], [3.615, 0.023, 8.495], [10.3, 6.27, 10.286], [8.544, 1.323, 6.256], [1.654, 8.799, 6.761], [7.317, 7.693, 6.238], [6.32, 3.353, 6.293], [10.481, 2.683, 15.285], [9.98, 4.695, 10.797], [10.498, 6.438, 8.682], [0.283, 4.222, 15.809], [7.288, 4.646, 11.979], [3.289, 8.769, 6.591], [4.272, 9.977, 7.11], [3.357, 8.91, 12.569], [9.589, 10.486, 10.202], [5.737, 9.413, 17.984], [1.027, 1.058, 5.972], [6.268, 3.416, 9.225], [3.034, 5.487, 8.157], [5.85, 2.405, 10.446], [7.544, 6.204, 6.88], [0.898, 8.546, 13.506], [8.376, 9.32, 8.121], [2.275, 3.157, 13.325], [7.396, 2.083, 15.391], [3.107, 3.1, 7.267], [0.102, 6.146, 7.102], [7.594, 2.522, 5.708], [7.888, 10.376, 5.841], [8.932, 2.426, 14.849], [9.104, 5.886, 6.573], [1.35, 9.315, 8.302], [1.247, 2.556, 10.456], [7.041, 0.158, 9.697], [8.635, 6.546, 10.578], [2.081, 4.222, 7.802], [1.308, 1.248, 7.577], [0.946, 4.78, 6.794], [2.177, 1.953, 5.194], [1.001, 6.875, 11.072], [8.712, 1.345, 7.901], [6.55, 1.037, 11.009], [7.343, 9.203, 6.841], [6.665, 4.953, 6.3], [5.533, 1.49, 19.018], [1.139, 9.95, 5.714], [6.33, 7.369, 11.919], [4.04, 5.759, 9.452], [8.544, 0.18, 9.025], [5.803, 9.532, 7.232], [6.145, 2.661, 7.771], [0.892, 7.412, 6.452], [7.179, 6.339, 8.459], [6.52, 1.203, 14.319], [1.409, 3.565, 9.174], [9.483, 0.9, 11.596], [2.012, 0.276, 8.689], [4.918, 3.121, 5.456], [3.57, 5.554, 11.001], [10.025, 1.533, 5.612], [1.838, 1.064, 10.071], [10.007, 9.286, 13.934], [5.219, 4.62, 9.362], [3.613, 2.255, 5.966], [4.618, 7.267, 9.361], [7.95, 1.415, 11.73], [2.039, 9.636, 21.958], [9.045, 7.964, 23.088], [0.306, 5.528, 21.479], [3.812, 6.099, 19.51], [9.04, 2.59, 20.931], [10.426, 3.281, 18.177], [9.054, 4.538, 21.985], [1.961, 5.762, 15.527], [6.85, 7.531, 13.889], [7.295, 6.72, 23.216], [5.36, 5.844, 14.039], [7.403, 1.035, 20.656], [5.543, 1.572, 22.662], [5.538, 0.131, 11.805], [5.221, 6.998, 17.169], [8.942, 7.352, 17.586], [1.992, 3.254, 18.627], [9.148, 9.936, 18.293], [3.786, 0.237, 22.495], [7.287, 0.236, 22.506], [5.542, 7.973, 23.081], [4.274, 0.334, 16.714], [2.054, 0.602, 18.485], [5.49, 4.202, 17.89], [2.079, 5.938, 17.594], [3.797, 9.159, 23.798], [0.309, 6.304, 19.606], [9.045, 1.568, 22.678], [4.315, 8.823, 16.378], [7.402, 0.291, 18.644], [3.962, 0.103, 18.769], [3.805, 5.531, 21.478], [2.572, 8.611, 17.402], [2.044, 1.572, 22.66], [7.16, 6.185, 19.547], [2.034, 7.066, 21.281], [5.658, 5.192, 16.112], [3.652, 1.127, 20.657], [7.354, 8.872, 19.724], [3.875, 8.723, 19.62], [1.99, 2.599, 20.837], [5.556, 4.545, 21.975], [7.475, 6.229, 15.358], [0.284, 0.234, 22.505], [5.536, 7.065, 21.275], [3.795, 6.718, 23.219], [5.625, 8.84, 14.707], [0.291, 9.154, 23.806], [1.063, 2.373, 14.087], [5.742, 7.687, 19.226], [7.284, 9.157, 23.806], [8.97, 4.528, 17.684], [2.054, 4.542, 21.976], [0.296, 6.714, 23.225], [7.271, 3.591, 20.434], [7.31, 5.529, 21.478], [0.618, 8.785, 19.251], [9.05, 2.098, 18.933], [8.638, 8.403, 13.719], [5.544, 9.637, 21.946], [3.477, 4.53, 18.244], [0.2, 3.692, 20.295], [9.229, 5.97, 16.322], [9.228, 8.003, 19.378], [5.558, 2.579, 20.835], [2.041, 7.968, 23.086], [3.774, 2.544, 13.451], [3.691, 4.639, 16.129], [0.352, 1.285, 20.779], [9.048, 7.061, 21.28], [9.039, 9.632, 21.96], [2.1, 7.443, 19.125], [1.863, 5.386, 11.862], [0.287, 6.78, 15.483], [2.982, 7.361, 14.823], [0.662, 10.105, 17.35], [2.269, 4.738, 13.686], [5.623, 2.271, 17.285], [3.862, 3.641, 20.315], [10.326, 2.195, 11.149], [6.57, 3.495, 15.483], [0.256, 1.88, 16.669], [7.315, 1.351, 16.838], [6.618, 7.83, 9.964], [2.927, 9.849, 14.88], [5.113, 4.595, 12.472], [7.31, 4.482, 18.703], [2.059, 3.217, 11.682], [4.66, 0.35, 13.799], [2.654, 7.85, 11.188]]}, "structure_after_r2SCAN": {"cell_angstrom": [10.5, 10.5, 29.0], "elements": "Si O Si O O O O Si Si Si O Si Si O O O O O Si O O O Si Si O O Si O O Si Si O Si O O O O O Si O O Si O O O O O Si Si O O O O Si Si O O O O O O Si Si O O O O Si O Si O O O Hf Hf O Hf Hf O Hf Hf O O O O O O O O O Hf Hf Hf O O O O O O O Hf Hf Hf Hf O O O O Hf O O O Hf O O Hf O O O O O Hf O O O O O Hf O O O O Hf O Hf Hf Hf Hf O O O O O Hf Li O O Ce O Li O O O O O Ce O Ce Li O Ce Li", "tags": "111110010000110110011101010101100001001110000101001011000001110010111011222111211211211111222111121211121212111112122212112122121112111112111221111111111111111111", "positions_angstrom": [[8.3, 4.902, 10.748], [10.15, 0.265, 12.775], [2.901, 8.655, 13.617], [10.581, 10.153, 15.325], [7.792, 3.958, 9.5], [4.228, 0.771, 6.14], [3.615, 0.023, 8.495], [10.23, 6.33, 10.276], [8.544, 1.323, 6.256], [1.654, 8.799, 6.761], [7.317, 7.693, 6.238], [6.32, 3.353, 6.293], [10.908, 3.038, 15.36], [9.938, 4.779, 10.824], [10.498, 6.438, 8.682], [0.791, 4.51, 15.986], [7.194, 4.772, 11.896], [3.289, 8.769, 6.591], [4.272, 9.977, 7.11], [3.505, 8.134, 12.231], [9.648, 10.523, 10.158], [5.694, 9.748, 17.816], [1.027, 1.058, 5.972], [6.277, 3.418, 9.219], [3.034, 5.487, 8.157], [5.866, 2.362, 10.369], [7.544, 6.204, 6.88], [1.288, 8.862, 13.372], [8.376, 9.32, 8.121], [2.578, 3.459, 13.265], [7.868, 2.53, 15.35], [3.107, 3.1, 7.267], [0.102, 6.146, 7.102], [7.594, 2.522, 5.708], [7.888, 10.376, 5.841], [9.369, 3.022, 14.858], [9.104, 5.886, 6.573], [1.35, 9.315, 8.302], [1.365, 2.596, 10.473], [7.059, 0.084, 9.755], [8.574, 6.602, 10.513], [2.081, 4.222, 7.802], [1.308, 1.248, 7.577], [0.946, 4.78, 6.794], [2.177, 1.953, 5.194], [0.827, 7.098, 11.065], [8.712, 1.345, 7.901], [6.599, 1.069, 11.026], [7.343, 9.203, 6.841], [6.665, 4.953, 6.3], [5.868, 1.849, 18.927], [1.139, 9.95, 5.714], [6.497, 7.517, 11.94], [4.076, 5.778, 9.375], [8.544, 0.18, 9.025], [5.803, 9.532, 7.232], [6.145, 2.661, 7.771], [0.892, 7.412, 6.452], [7.179, 6.339, 8.459], [7.252, 1.535, 14.251], [1.457, 3.593, 9.188], [9.578, 1.01, 11.514], [2.012, 0.276, 8.689], [4.918, 3.121, 5.456], [3.555, 5.592, 10.897], [10.025, 1.533, 5.612], [1.892, 1.068, 10.078], [10.383, 9.531, 13.869], [5.253, 4.645, 9.321], [3.613, 2.255, 5.966], [4.699, 7.264, 9.266], [8.049, 1.522, 11.594], [2.355, 10.084, 21.91], [9.361, 8.413, 23.04], [0.622, 5.976, 21.432], [4.144, 6.539, 19.461], [9.356, 3.076, 20.941], [10.783, 3.718, 18.169], [9.371, 4.987, 21.937], [2.299, 6.04, 15.545], [7.201, 7.852, 13.889], [7.612, 7.168, 23.168], [5.635, 6.247, 14.123], [7.714, 1.565, 20.651], [5.86, 2.021, 22.614], [5.656, 0.311, 12.033], [5.48, 7.323, 17.085], [9.438, 7.845, 17.46], [2.317, 3.69, 18.605], [9.492, 10.362, 18.298], [4.102, 0.685, 22.447], [7.604, 0.684, 22.459], [5.859, 8.421, 23.034], [4.765, 0.824, 16.178], [2.487, 1.061, 18.294], [5.857, 4.61, 17.916], [2.434, 6.355, 17.553], [4.114, 9.607, 23.75], [0.637, 6.693, 19.546], [9.362, 2.017, 22.63], [4.597, 9.084, 16.197], [7.898, 0.964, 18.649], [4.252, 0.436, 18.811], [4.122, 5.979, 21.43], [2.908, 9.072, 17.346], [2.361, 2.021, 22.612], [7.539, 6.723, 19.464], [2.35, 7.514, 21.233], [5.998, 5.531, 16.116], [3.976, 1.557, 20.603], [7.556, 9.403, 19.504], [4.105, 9.137, 19.707], [2.309, 3.048, 20.818], [5.872, 4.993, 21.927], [7.796, 6.562, 15.371], [0.601, 0.683, 22.457], [5.852, 7.513, 21.228], [4.112, 7.166, 23.171], [6.103, 9.172, 14.717], [0.607, 9.603, 23.759], [1.51, 2.672, 14.211], [5.988, 8.116, 19.153], [7.601, 9.606, 23.759], [9.329, 4.971, 17.668], [2.371, 4.991, 21.929], [0.612, 7.162, 23.177], [7.588, 4.072, 20.37], [7.627, 5.977, 21.43], [0.9, 9.187, 19.239], [9.344, 2.52, 18.925], [9.03, 8.602, 13.684], [5.861, 10.086, 21.898], [3.827, 4.938, 18.231], [0.515, 4.136, 20.257], [9.572, 6.377, 16.281], [9.456, 8.444, 19.314], [5.886, 3.017, 20.781], [2.358, 8.416, 23.039], [4.175, 3.112, 13.369], [4.033, 4.919, 16.118], [0.67, 1.74, 20.725], [9.365, 7.51, 21.232], [9.355, 10.08, 21.913], [2.382, 7.857, 19.112], [1.999, 6.018, 11.996], [0.607, 6.988, 15.25], [3.322, 7.631, 14.873], [0.964, 10.461, 17.33], [2.544, 5.066, 13.58], [6.006, 2.692, 17.206], [4.184, 4.078, 20.268], [10.395, 2.308, 11.052], [6.865, 3.813, 15.46], [0.498, 2.193, 16.73], [7.773, 1.824, 16.81], [6.625, 7.86, 9.949], [3.53, 10.0, 14.345], [5.069, 5.194, 12.504], [7.666, 4.973, 18.67], [2.202, 3.22, 11.692], [5.182, 1.004, 14.131], [2.178, 8.289, 10.975]]}, "run_times": ["melt and quench of 2 cells with the learned potential PET-MAD, 64 runs (162 atoms): 2,129 to 5,358 s each on 4 vCPUs (AMD EPYC, Intel Xeon).", "r²SCAN relaxation, 128 runs (162 atoms): 332 to 5,263 s each on 16 vCPUs (AMD EPYC, Intel Xeon).", "HSE06 single point, 4 runs (162 atoms): 456 to 1,578 s each on 16 vCPUs (AMD EPYC, Intel Xeon)."]}